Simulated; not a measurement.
{"formula": "Cu3N", "space_group": "Pm-3m", "property": "the optical frequencies, with the atoms that move in each", "method": {"name": "lattice dynamics at Γ, starting from the crystal as relaxed in r²SCAN+D4", "program": "our DFT code", "run_in": "r²SCAN+D4", "as_run": ["Our DFT code calculated the vibrations at Γ from displacements in r²SCAN+D4, for the relaxed crystal."], "in_general": "The harmonic frequencies at the zone centre of the primitive cell are calculated in the ground state's own method and magnetic order, for a metal or an insulator. They leave out the longitudinal shift, anharmonicity and the rest of the zone, so they can't show that a crystal is stable. Against 15 or more crystals' measurements, r²SCAN's and HSE06's highest frequency was typically 2 or 3% off, more if soft. Our DFT code gives the force constants, or VASP the forces on displaced atoms, from which our own scripts take them. The scripts impose the crystal's symmetry and the acoustic sum rule, and find the modes."}, "notes": ["Our DFT code calculated the vibrations at Γ from displacements in r²SCAN+D4, for the relaxed crystal."], "structure": {"cell": {"a": 3.774}, "sites": [["Cu", "3c", 0, 0.5, 0.5], ["N", "1b", 0.5, 0.5, 0.5]], "relaxed_in": "r²SCAN+D4", "starting_structure": "a measured one from the Crystallography Open Database"}, "values": {"lowest_optical_vibration_at_Γ_in_cm⁻¹": 93, "highest_vibration_at_Γ_without_the_longitudinal_shift_in_cm⁻¹": 680}, "notes_on_the_results": {"notes": ["Optical vibrations at Γ in cm⁻¹, each with the element that has the largest share of its kinetic energy: 93 (×3, 100% Cu), 159 (×3, 89% Cu), 680 (×3, 82% N). In a polar crystal these are the transverse frequencies.", "Each element's frequency in cm⁻¹, if one of its atoms moved in every primitive cell, all in step, with the other atoms held, as a root mean square over sites and directions: Cu 195 and N 619. That leaves out the forces between an atom and its own copies, the nearest 3.8 Å away, so an atom that moved alone could be far faster. The root mean square of all the frequencies at Γ, with the three acoustic ones as zero, is 352 cm⁻¹."]}, "run_times": {"this_calculation": ["Our DFT code, r²SCAN+D4 finite-difference Γ-point phonons with their ground state (4 atoms, 686 k-points): 15 s on 4 vCPUs (AMD EPYC)."]}}